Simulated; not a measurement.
{"formula": "NbAu8Al2", "space_group": "C2/m", "property": "electric field gradients and quadrupole couplings", "method": {"name": "r²SCAN", "program": "dft", "known_error": "These runs use's own PAW data, which differ from the ground state's."}, "notes": ["The gradients are for atoms at rest. Vzz is the tensor's principal value of largest size. A coupling is the size of eQVzz/h, for the isotope's tabulated quadrupole moment Q (Stone, IAEA, INDC(NDS)-0833, 2021). A site's number counts its element's sites in the structure's order.", "Spin–orbit coupling is left out, which can move the gradients at and beside Au. In our tests it moved some heavy elements' by next to nothing, and Bi's in Bi₂Se₃ by over half."], "caution": "Some of these results are doubtful; see the notes after them.", "structure": {"cell": {"a": 18.345, "b": 2.916, "c": 7.302, "beta": 105.22}, "sites": [["Nb", "2a", 0, 0, 0], ["Au", "4i", 0.0977, 0, 0.7401], ["Au", "4i", 0.18, 0, 0.464], ["Au", "4i", 0.3493, 0, 0.9065], ["Au", "4i", 0.4589, 0, 0.6541], ["Al", "4i", 0.2765, 0, 0.2104]], "relaxed_in": "r²SCAN", "starting_structure": "a calculated one from the Alexandria database"}, "values": {"sites": {"Nb": {"Vzz_1e21_V_per_m2": 4.06, "asymmetry": 0.23, "isotope": "93Nb", "quadrupole_coupling_size_MHz": 31.4, "highest_NQR_line_MHz": 5.21}, "Au1": {"Vzz_1e21_V_per_m2": -7.22, "asymmetry": 0.35, "Vzz_axis": "at 42° to its shortest bond (to Al)", "isotope": "197Au", "quadrupole_coupling_size_MHz": 95.5, "highest_NQR_line_MHz": 48.8}, "Au2": {"Vzz_1e21_V_per_m2": 6.49, "asymmetry": 0.99, "isotope": "197Au", "quadrupole_coupling_size_MHz": 85.9, "highest_NQR_line_MHz": 49.5}, "Au3": {"Vzz_1e21_V_per_m2": 8.59, "asymmetry": 0.88, "Vzz_axis": "at 85° to its shortest bond (to Al)", "isotope": "197Au", "quadrupole_coupling_size_MHz": 114, "highest_NQR_line_MHz": 63.8}, "Au4": {"Vzz_1e21_V_per_m2": 12.2, "asymmetry": 0.36, "Vzz_axis": "along c", "isotope": "197Au", "quadrupole_coupling_size_MHz": 162, "highest_NQR_line_MHz": 82.6}, "Al": {"Vzz_1e21_V_per_m2": 1.85, "asymmetry": 0.8, "isotope": "27Al", "quadrupole_coupling_size_MHz": 6.54, "highest_NQR_line_MHz": 1.79}}}, "ground_state": {"method": "r²SCAN", "program": "dft", "energy_above_hull_meV_per_atom": 93, "magnetic_order": "none"}, "notes_on_the_results": {"notes": ["By Löwdin's projections in the DFT code, Au1's d orbitals hold 9.67 electrons, and dxy + dx²−y² − (dxz + dyz)/2 − dz² is +0.07, with z along the axis of Vzz; Au3's d orbitals hold 9.64 electrons, and dxy + dx²−y² − (dxz + dyz)/2 − dz² is −0.04, with z along the axis of Vzz; Au4's d orbitals hold 9.68 electrons, and dxy + dx²−y² − (dxz + dyz)/2 − dz² is +0.03, with z along the axis of Vzz. These counts move charge from anions to cations, so they compare only between sites with like neighbours, and to about 0.03 electron. A positive imbalance makes Vzz more positive, but uneven p orbitals, which aren't counted, often outweigh it.", "The gradient at Au1, Au2, Au3 and Au4 is less sure than the known error says. Those of linear gold(I) were 11 to 38% too small, and those of square-planar gold(III) up to 1.9 mm/s off, most of all where the measured one is near zero.", "At Nb and Al, a coarser mesh of k-points may change the gradient by up to a quarter, or by 0.04 × 10²¹ V/m² where it is small.", "Where the asymmetry is near 1, Vzz's sign and axis say little."]}, "run_times": {"this_property": ["r²SCAN single point with electric field gradients (11 atoms, 1,125 k-points): 54 s on 16 vCPUs (Intel Xeon).", "r²SCAN single point with electric field gradients on a coarser k-mesh as a check (11 atoms, 560 k-points): 1.9 min on 4 vCPUs (Intel Xeon).", "r²SCAN single point (11 atoms, 560 k-points): 29 s on 16 vCPUs (Intel Xeon).", "Together these used 30 vCPU-minutes."]}}